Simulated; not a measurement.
{"formula": "Ba3CaPdO6", "space_group": "R-3c", "property": "spin–orbit splittings at the band edges", "method": {"name": "r²SCAN with spin–orbit coupling", "program": "dft", "known_error": "In our tests on 11 semiconductors with no atom heavier than tellurium, r²SCAN's split-off energies were typically 5% under the measured ones (in Carrier and Wei, arXiv:cond-mat/0403409), while its gaps are usually too narrow, and its spin splittings have had only one test against measurement (Sakano et al., arXiv:1205.3005)."}, "notes": ["The bands, and so the gap, were made self-consistent with spin–orbit coupling, with no atom moved.", "The crystal has an inversion, which with time reversal keeps every level twofold, so no band's spins are split.", "The remaining notes are on the crystal's structure and ground state.", "In our tests on compounds of Rh, Ir, Pd, Pt or Au with oxygen or a halogen, the gap in r²SCAN was typically 30 to 50% narrower than HSE06's, which may itself be too wide."], "structure": {"cell": {"a": 10.237, "c": 11.727}, "sites": [["Ba", "18e", 0.3635, 0, 0.25], ["Ca", "6a", 0, 0, 0.25], ["Pd", "6b", 0, 0, 0], ["O", "36f", 0.0181, 0.1684, 0.3935]], "relaxed_in": "r²SCAN", "starting_structure": "a guess, made by putting other elements into another crystal's structure, and relaxing or resizing it with learned potentials"}, "values": {"r²SCAN_gap_without_the_coupling_eV": 2.18, "r²SCAN_gap_with_the_coupling_eV": 2.18, "valence_top_at": "Γ", "conduction_bottom_at": "Γ", "valence_spin_splitting_meV": 0, "valence_spin_splitting_coefficient_α_eV_Å": 0, "conduction_spin_splitting_meV": 0, "conduction_spin_splitting_coefficient_α_eV_Å": 0}, "ground_state": {"method": "r²SCAN", "program": "dft", "energy_above_hull_meV_per_atom": 0, "magnetic_order": "none"}, "notes_on_the_results": {"notes": ["Without the coupling, neither edge is a threefold level that lies clear of the other bands, so no split-off energy is given."]}, "run_times": {"this_property": ["r²SCAN+SOC single point with band energies (22 atoms, 32 k-points, with a search for the band edges over many further k-points): 17 s on 16 vCPUs (AMD EPYC)."]}}